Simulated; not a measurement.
{"series": "Capture at the levels of Re_Sn in rutile SnO₂", "what_changes": "the charge", "about": "These values are gathered from the members' own records, and the series may have further members that aren't given here. A pair of members is compared in the methods that have both. The methods disagree on it if two put it in opposite orders, each by more than any stated margin, and it's otherwise too close to tell if one is within that margin. Signs are counted likewise. A percentage is null where the mean size is within the margin. Agreement between methods doesn't show that they're right.", "quantities": [{"quantity": "the level above the valence band, in eV", "methods_and_checks": ["DFT, in supercells of 120 to 224 sites, with the screened hybrid HSE06, r²SCAN with 1/ε∞ of exact exchange (DD-r²SCAN), the middle-range hybrid HISS and plain r²SCAN. Each has its own band edges and its own curves, along the line between the two charges' minima. A small v is a vacancy. HSE06's levels passed their lab check, missing 55 measured ones, mostly in Si, Ge and GaN, by 0.13 eV on average (10% of the gap), while HISS's and r²SCAN's failed it. HSE06's differences within a host missed by 0.14 eV, nearly their own mean size, its only three in oxides were about 0.4 eV too shallow, and no gate oxide or silicon nitride was checked."], "members": [{"member": "(+3/+2)", "note": "It's outside the gap in r²SCAN.", "HSE06": 0.45, "DD-r²SCAN": 0.8, "HISS": 0.75, "r²SCAN": -0.19}, {"member": "(+2/+1)", "HSE06": 1.78, "DD-r²SCAN": 2.12, "HISS": 2.09, "r²SCAN": 1.14}, {"member": "(+1/0)", "note": "It's outside the gap in r²SCAN.", "HSE06": 2.49, "DD-r²SCAN": 2.83, "HISS": 2.84, "r²SCAN": 1.85}], "agreement": {"margin": 0.03, "all methods": {"on_each_pair's_order": {"disagree": 0}}, "DD-r²SCAN against HSE06": {"on_each_member's_sign": {"disagree": 0}, "on_each_pair's_order": {"disagree": 0}, "mean_difference": 0.343, "mean_absolute_difference_as_percent_of_the_mean_size": 21.8, "mean_absolute_difference_in_changes_between_members_as_percent_of_their_mean_size": 0.5}, "HISS against HSE06": {"on_each_member's_sign": {"disagree": 0}, "on_each_pair's_order": {"disagree": 0}, "mean_difference": 0.32, "mean_absolute_difference_as_percent_of_the_mean_size": 20.3, "mean_absolute_difference_in_changes_between_members_as_percent_of_their_mean_size": 2.5}, "r²SCAN against HSE06": {"on_each_pair's_order": {"disagree": 0}, "mean_difference": -0.64, "mean_absolute_difference_as_percent_of_the_mean_size": 40.7, "mean_absolute_difference_in_changes_between_members_as_percent_of_their_mean_size": 0.0}}}, {"quantity": "the mean of the two charges' relaxation energies, in eV", "methods_and_checks": ["DFT, in supercells of 120 to 224 sites, with the screened hybrid HSE06, r²SCAN with 1/ε∞ of exact exchange (DD-r²SCAN), the middle-range hybrid HISS and plain r²SCAN. Each has its own band edges and its own curves, along the line between the two charges' minima. A small v is a vacancy. These missed their lab check: 20 in HSE06, mostly in GaN, were too large by 0.17 eV on average (53% of their mean), as an offset and not a factor, though changes within a host were good to 28%."], "members": [{"member": "(+3/+2)", "HSE06": 0.9, "DD-r²SCAN": 0.97, "HISS": 1.04, "r²SCAN": 0.77}, {"member": "(+2/+1)", "HSE06": 0.84, "DD-r²SCAN": 0.9, "HISS": 0.96, "r²SCAN": 0.73}, {"member": "(+1/0)", "HSE06": 0.9, "DD-r²SCAN": 0.96, "HISS": 1.01, "r²SCAN": 0.75}], "agreement": {"margin": 0.03, "all methods": {"on_each_member's_sign": {"disagree": 0}, "on_each_pair's_order": {"disagree": 0}}, "DD-r²SCAN against HSE06": {"on_each_member's_sign": {"disagree": 0}, "on_each_pair's_order": {"disagree": 0}, "mean_difference": 0.0633, "mean_absolute_difference_as_percent_of_the_mean_size": 7.2, "mean_absolute_difference_in_changes_between_members_as_percent_of_their_mean_size": 16.7}, "HISS against HSE06": {"on_each_member's_sign": {"disagree": 0}, "on_each_pair's_order": {"disagree": 0}, "mean_difference": 0.123, "mean_absolute_difference_as_percent_of_the_mean_size": 14.0, "mean_absolute_difference_in_changes_between_members_as_percent_of_their_mean_size": 50.0}, "r²SCAN against HSE06": {"on_each_member's_sign": {"disagree": 0}, "on_each_pair's_order": {"disagree": 0}, "mean_difference": -0.13, "mean_absolute_difference_as_percent_of_the_mean_size": 14.8, "mean_absolute_difference_in_changes_between_members_as_percent_of_their_mean_size": 66.7}}}, {"quantity": "the classical barrier to capturing an electron, in eV, where the level is in the gap and the curves give one under 2.5", "methods_and_checks": ["DFT, in supercells of 120 to 224 sites, with the screened hybrid HSE06, r²SCAN with 1/ε∞ of exact exchange (DD-r²SCAN), the middle-range hybrid HISS and plain r²SCAN. Each has its own band edges and its own curves, along the line between the two charges' minima. A small v is a vacancy. These missed their lab check: half of 16 in HSE06 were 0.12 to 2.3 eV where the measured activation energy is under 0.09, so a high one doesn't show that the real capture is slow."], "members": [{"member": "(+3/+2)"}, {"member": "(+2/+1)", "HSE06": 0.02, "r²SCAN": 0.0}, {"member": "(+1/0)", "HSE06": 0.08, "DD-r²SCAN": 0.01, "HISS": 0.01}]}, {"quantity": "the classical barrier to capturing a hole, in eV, where the level is in the gap and the curves give one under 2.5", "methods_and_checks": ["DFT, in supercells of 120 to 224 sites, with the screened hybrid HSE06, r²SCAN with 1/ε∞ of exact exchange (DD-r²SCAN), the middle-range hybrid HISS and plain r²SCAN. Each has its own band edges and its own curves, along the line between the two charges' minima. A small v is a vacancy. These missed their lab check: half of 16 in HSE06 were 0.12 to 2.3 eV where the measured activation energy is under 0.09, so a high one doesn't show that the real capture is slow."], "members": [{"member": "(+3/+2)", "HSE06": 0.06, "DD-r²SCAN": 0.01, "HISS": 0.02}, {"member": "(+2/+1)", "r²SCAN": 0.06}, {"member": "(+1/0)", "note": "HSE06's, DD-r²SCAN's and HISS's rest on an extended curve."}]}]}